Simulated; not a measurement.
{"formula": "Fe2CuGa", "space_group": "I4/mmm", "property": "magnetic moments under pressure", "method": {"name": "r²SCAN, from cells of slightly less and more volume with the shape and atoms relaxed, at 0 K", "program": "dft", "known_error": "In our tests of r²SCAN on three strongly magnetic metals, the net moment's fall with pressure was within 12% of the measured one in two of them, but three times too small in YFe₂, and in 29 crystals whose d ln m/d ln V was 1 or more, another meta-GGA found no magnetic order in half, and typically differed by a factor of two in the rest."}, "notes": ["The remaining notes are on the crystal's structure and ground state.", "r²SCAN puts the magnetic metals Cr, Fe and Co too low in energy beside many of their compounds, so one that has been made can seem unstable, most of all where that element is among its competing phases.", "r²SCAN can give a metal moments that are too large, or that the real one lacks, and can choose the wrong order."], "values": {"log_moment_slope_with_log_volume": 0.63, "hydrostatic_bulk_modulus_GPa": 154}, "structure": {"cell": {"a": 3.551, "c": 7.732}, "sites": [["Fe", "4d", 0, 0.5, 0.25], ["Cu", "2a", 0, 0, 0], ["Ga", "2b", 0, 0, 0.5]], "relaxed_in": "r²SCAN", "starting_structure": "a calculated one from the Alexandria database"}, "ground_state": {"method": "r²SCAN", "program": "dft", "energy_above_hull_meV_per_atom": 50, "magnetic_order": "ferromagnetic"}, "notes_on_the_results": {"notes": ["With 2% less and more volume (steps of 0.02 in ln V), and the shape and atoms relaxed, in the same magnetic order, the pressure changes by +3.24 and −2.92 GPa, which is a bulk modulus of 154 GPa. Each 1% of volume changes a by 0.28% and c by 0.44%.", "The integral of the spin density's size, which is 1.51 μB per atom, changes by −1.26% when squeezed and by +1.27% when stretched, so d ln m/d ln V is 0.63. The net moment changes by −0.051 and +0.052 μB per formula unit."]}, "run_times": {"this_property": ["r²SCAN relaxation in a fixed cell, 7 runs (4 atoms, 4,500 k-points, spin-polarised, 1 step): 6 to 16 s each on 16 vCPUs, summing to 88 s."]}}